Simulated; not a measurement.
{"formula": "CrNi5Sb", "space_group": "P4/mmm", "property": "magnetocrystalline anisotropy and orbital moments", "method": {"name": "r²SCAN with spin–orbit coupling, in the projected form, by second variation, summed by tetrahedra", "program": "dft", "known_error": "On 20 ferromagnetic metals in our tests, given their measured structures and orders, it had the measured easy direction for 16 and the anisotropy constant within a factor of two for 10, but another order can reverse its sign. r²SCAN has no unique form for spins that can tilt. On 60 random magnets with small cells, in the DFT code but with smearing, older PAW data and coarser k-meshes, the spin–orbit part in its multicollinear form, which we trust less, differed from the projected form's by a median of 21%, and had the other sign for 6. In the projected form, second variation came within 10% of self-consistent runs for 56 of the 58 of those that had both."}, "notes": ["The anisotropy is for 0 K, and includes the dipolar energy. We haven't tested the orbital moments against measurements.", "An element's sites are numbered as they come in the structure.", "The remaining notes are on the crystal's structure and ground state.", "r²SCAN puts the magnetic metals Cr, Fe and Co too low in energy beside many of their compounds, so one that has been made can seem unstable, most of all where that element is among its competing phases.", "r²SCAN can give a metal moments that are too large, or that the real one lacks, and can choose the wrong order."], "caution": "Some of these results are doubtful; see the notes after them.", "structure": {"cell": {"a": 3.538, "c": 7.213}, "sites": [["Cr", "1a", 0, 0, 0], ["Ni", "1c", 0.5, 0.5, 0], ["Ni", "4i", 0, 0.5, 0.2431], ["Sb", "1d", 0.5, 0.5, 0.5]], "relaxed_in": "r²SCAN", "starting_structure": "a guess, made by putting other elements into a known structure and scaling its cell"}, "values": {"anisotropy_constant_MJ_per_m3": -0.078, "anisotropy_energy_meV_per_magnetic_atom": -0.044, "easy_plane_at_right_angles_to": "c", "direction_is_clear_of_the_k_point_error": true, "field_that_turns_it_out_of_the_plane_T": 0.52, "spin_magnetisation_T": 0.38, "orbital_moments_μB": {"spins along c": {"Cr": 0.014}, "spins along [110]": {"Cr": 0.012}}}, "ground_state": {"method": "r²SCAN", "program": "dft", "energy_above_hull_meV_per_atom": 89, "magnetic_order": "ferromagnetic"}, "notes_on_the_results": {"notes": ["Spin–orbit coupling is added to the collinear state by second variation. In r²SCAN the spin moments within atomic spheres are Cr 2.50, Ni1 0.26 μB.", "The spins lie in the plane at right angles to c. Along c they cost 0.044 meV per magnetic atom more, so K = −0.078 MJ/m³, to within about 0.032 from the k-points and how they are summed.", "In meV per magnetic atom, the energy along [110] less that along c is made of +0.018 from spin–orbit coupling in second variation with smearing, −0.015 from removing the smearing and −0.047 from the dipolar fields between the atoms (without a sample's shape). Half the change in each element's spin–orbit energy is Cr −0.022, Ni +0.122, Sb −0.070. That splits what two elements cause together equally between them, and would add up to the first part if second order were exact. The shares leave out what removing the smearing adds, so they are at best a rough guide to which element causes the anisotropy.", "Orbital moments are means over a site's atoms, projected on orthogonalised (Löwdin) atomic orbitals, in second variation, and positive where parallel to the atom's spin.", "As a magnet it has no easy axis, and so no magnetic hardness.", "The elements' parts nearly cancel, so second variation may be far off a self-consistent result.", "The dipolar part is summed over the spin density of the run without spin–orbit coupling. It leaves out each atom's field on itself, taking an atom to be all the points that lie nearest to it.", "In its projected form, r²SCAN sees the spin density only along the direction that is being tested, so a tilt of the spins away from that direction has no exchange field.", "By the DFT code's own check, second variation's spin–orbit part may be off even in sign, through terms of higher order in the coupling or too coarse a k-mesh.", "The finest k-mesh has 3,456 points. The directions' energies are summed on it by tetrahedra, which have no smearing but converge more slowly with the k-mesh. The density, the spin and orbital moments and the elements' shares have a Gaussian smearing of 0.1 eV. The PAW data and the cutoff, of 528 eV, are the defaults of the DFT code."]}, "run_times": {"this_property": ["r²SCAN single point (7 atoms, 432 k-points, spin-polarised): 18 s on 4 vCPUs (Intel Xeon).", "NumPy and SciPy, dipolar sum over the spin density: 4 s on 4 vCPUs (Intel Xeon).", "r²SCAN single point with force-theorem magnetic anisotropy, continued from the converged state (7 atoms, 432 k-points, 3,456-point k-mesh for the non-self-consistent bands, spin-polarised): 2.3 min on 4 vCPUs (Intel Xeon).", "Together these used 11 vCPU-minutes."]}}